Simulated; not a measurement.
{"formula": "Ba2Cu3O4Cl2", "space_group": "I4/mmm", "property": "relaxed structure and formation energy", "method": {"name": "r²SCAN", "program": "dft", "known_error": "On oxides and halides in our tests, it missed measured formation enthalpies by 0.07 eV per atom and volumes by 1% on average. Its competing phases and elements may have used any of our builds. Put on one zero, their energies agreed within 0.13 meV per atom in nine of ten, but about one magnetic run in fifty ended in another state."}, "notes": ["A learned potential took the relaxation's first steps, and DFT finished it. No distortion of lower symmetry was looked for, except any that an order of spins or orbitals brings, so the crystal may be unstable against one.", "The hull is built from a list of measured and predicted phases of these elements, in the same method. Most of those were relaxed by a learned potential and then loosely by DFT, which in a few left the potential's cell as it was.", "In our tests the cohesive energies of 22 transition metals missed by 0.4 eV per atom on average, and a compound carries its elements' errors in proportion.", "A label such as Cu1 counts that element's sites, in the structure's order.", "The formation energy is relative to bcc Ba, fcc Cu, O₂ molecules and Cl₂ molecules.", "Our list of phases has no other structure of this formula, so none was compared.", "Without a U, r²SCAN can turn an insulating oxide or halide with moments into a metal.", "r²SCAN can give a metal moments that are too large, or that the real one lacks, and can choose the wrong order."], "caution": "Some of these results are doubtful; see the notes after them.", "values": {"formation_energy_eV_per_atom": -1.778, "energy_above_hull_meV_per_atom": 2, "cohesive_energy_eV_per_atom": 4.48, "band_gap_eV": 0.0, "states_at_fermi_level_per_eV_per_atom": 0.11, "unenhanced_sommerfeld_coefficient_mJ_per_K2_per_mol_of_atoms": 0.26, "density_g_per_cm3": 4.66, "volume_Å3_per_atom": 19.42, "magnetic_order": "ferrimagnetic", "kind_of_order_is_decided_in_this_method": false, "net_moment_μB_per_formula_unit": 0.96, "dimensions_of_bonding": 3, "is_polar": false, "nearest_neighbours_Å": {"Cu–O": 1.92, "Ba–O": 2.77, "Ba–Cl": 3.17}, "neighbours": {"Ba": "4 O at 2.77 Å and 4 Cl at 3.17 Å", "Cu1": "4 O at 1.92 Å [CuO₄ square]", "Cu2": "4 O at 1.94 Å [CuO₄ square]", "O": "3 Cu (1 at 1.92 and 2 at 1.94 Å) and 2 Ba at 2.77 Å", "Cl": "4 Ba at 3.17 Å"}, "shortest_distances_of_other_pairs_Å": {"Cu–Cu": 2.75, "Ba–Cu": 3.37, "Ba–Ba": 3.9}, "lowest_mixture_of_other_formulas": [{"formula": "CuO", "space_group": "C2/c", "share_of_atoms": 0.4, "formation_energy_eV_per_atom": -0.771, "structure_is_from": "the Materials Project"}, {"formula": "Ba3Cu2O4Cl2", "space_group": "Pmma", "share_of_atoms": 0.4, "formation_energy_eV_per_atom": -2.187, "structure_is_from": "the Materials Project"}, {"formula": "Ba4OCl6", "space_group": "P6_3mc", "share_of_atoms": 0.2, "formation_energy_eV_per_atom": -2.983, "structure_is_from": "the Materials Project"}], "energy_above_that_mixture_meV_per_atom": 2}, "measured": ["Measured at an unlisted temperature: a = 5.517 Å and c = 13.808 Å (Kipka and Müller-Buschbaum, Zeitschrift für anorganische und allgemeine Chemie, 1976; COD 2002172). The relaxed volume is 1.7% larger. In the measured cell, the relaxed fractional coordinates put every atom within 0.04 Å of its measured place.", "The measured magnetic order is antiferromagnetic, at 5 K, by neutron diffraction, on a powder (Babkevich et al., arXiv:1704.04287, 2017).", "The measured ordered moment of its Cu atoms is 0.61 μB, the larger of two copper sites' nearly equal moments, at 5 K, by neutron diffraction, on a powder (Babkevich et al., arXiv:1704.04287, 2017).", "The measured Néel temperature is 324 K, where the Cu at (0, 0.5, 0) orders, by neutron diffraction, on a powder (Babkevich et al., arXiv:1704.04287, 2017).", "The measured direction of the moments is along [110], at 5 K, by neutron diffraction, on a powder (Babkevich et al., arXiv:1704.04287, 2017).", "The measured top of the magnon band is about 300 meV, at 6 K, by inelastic neutron scattering, on coaligned single crystals (Babkevich et al., arXiv:1704.04287, 2017).", "A real order can be non-collinear, or repeat over a longer distance than any of the few arrangements that are calculated.", "An ordered moment that is measured by neutrons includes the orbital part, and in an antiferromagnet is lowered by zero-point fluctuations of the spins, while a calculated one is the spin within a sphere.", "Measured: volume 19.10 Å³/atom (diffraction)."], "structure": {"cell": {"a": 5.495, "c": 14.151}, "sites": [["Ba", "4e", 0, 0, 0.3623], ["Cu", "2a", 0, 0, 0], ["Cu", "4c", 0, 0.5, 0], ["O", "8h", 0.2475, 0.2475, 0], ["Cl", "4d", 0, 0.5, 0.25]], "relaxed_in": "r²SCAN", "before_relaxation": {"source": "a measured one from the Crystallography Open Database", "space_group": "I4/mmm", "cell": {"a": 5.517, "c": 13.808}, "sites": [["Ba", "4e", 0, 0, 0.36], ["Cu", "2a", 0, 0, 0], ["Cu", "4c", 0, 0.5, 0], ["O", "8h", 0.25, 0.25, 0], ["Cl", "4d", 0, 0.5, 0.25]]}}, "notes_on_the_results": {"notes": ["The states at the Fermi level are averaged over about 0.1 eV. Its bands overlap so little that this average may be what gives it most of them, so they and the Sommerfeld coefficient are only rough.", "Through its 4 O and 4 Cl, Ba shares a face with 1 Ba, edges with 4 Ba and 4 Cu, and corners with 4 Ba and 4 Cu. Through its 4 O, Cu1 shares edges with 4 Cu, and corners with 8 Ba. Through its 4 O, Cu2 shares edges with 4 Ba and 2 Cu, and corners with 4 Cu (Cu–O–Cu 179°).", "The relaxed crystal is itself among the listed phases, one from the Materials Project, and the Materials Project or the COD lists a sample in its space group.", "The magnetic order is undecided, since the lowest states are too close to rank with confidence.", "It has no gap, as the valence and conduction bands overlap, by at least 0.15 eV."]}, "run_times": {"relaxation_and_ground_state": ["r²SCAN single point, 11 runs (11 atoms): from 9 s (147 k-points, light settings) to 22 s (147 k-points, spin-polarised, light settings) on 4 vCPUs (AMD EPYC), summing to 3.0 min.", "r²SCAN single point, 8 runs (spin-polarised): from 8 s (22 atoms, 72 k-points, light settings) to 33 s (22 atoms, 200 k-points) on 16 vCPUs (AMD EPYC), summing to 2.1 min.", "r²SCAN relaxation, 3 runs (spin-polarised): from 13 s (11 atoms, 200 k-points, 6 steps) to 1.9 min (22 atoms, 100 k-points, 5 steps) on 16 vCPUs, summing to 2.3 min.", "r²SCAN single point with band energies, 4 runs (11 atoms, 400 k-points, spin-polarised): from 17 s (bands at 9 k-points) to 27 s (bands at 184 k-points) on 16 vCPUs (AMD EPYC), summing to 81 s.", "Together these used 1.7 vCPU-hours."]}}